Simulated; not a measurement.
{"formula": "Ba4Ag3Au", "space_group": "Pmm2", "property": "plasma frequency and Fermi velocity", "method": {"name": "r²SCAN", "program": "The DFT code and BoltzTraP2 26.3.1", "known_error": "In our tests on 28 metals, its plasma frequencies missed the measured ones by 13% in the median and were mostly too high, most of all in the magnets Fe and FeSn, at 1.7 and 2.6 times the measured."}, "notes": ["BoltzTraP2 interpolated the bands from 880 irreducible k-points. The sums over the Fermi surface are at 300 K, without spin–orbit coupling. The plasma frequency is Drude's, unscreened. All electrons are taken to have one mean free path λ, which isn't calculated. Correlations that make electrons heavier are left out."], "caution": "The crystal's structure or ground state is in some doubt; see the notes after the results.", "values": {"plasma_frequency_eV": 3.56, "rms_fermi_velocity_1e5_m_per_s": 4.84, "resistivity_times_mean_free_path_1e-16_ohm_m2": 19.9, "lowest_plasma_frequency_eV": 2.67, "highest_plasma_frequency_eV": 4.3, "resistivity_times_mean_free_path_along_best_axis_1e-16_ohm_m2": 13.9, "resistivity_times_mean_free_path_along_worst_axis_1e-16_ohm_m2": 35.3}, "structure": {"cell": {"a": 4.628, "b": 4.952, "c": 12.44}, "sites": [["Ba", "1a", 0, 0, 0], ["Ba", "1b", 0, 0.5, 0.2672], ["Ba", "1c", 0.5, 0, 0.4978], ["Ba", "1d", 0.5, 0.5, 0.7789], ["Ag", "1a", 0, 0, 0.7035], ["Ag", "1b", 0, 0.5, 0.571], ["Ag", "1c", 0.5, 0, 0.2041], ["Au", "1d", 0.5, 0.5, 0.0622]], "relaxed_in": "r²SCAN", "starting_structure": "a calculated one from the Alexandria database"}, "ground_state": {"method": "r²SCAN", "program": "dft", "energy_above_hull_meV_per_atom": 5, "magnetic_order": "none"}, "notes_on_the_results": {"notes": ["The plasma frequency is 4.30 eV along b, 3.51 along a and 2.67 along c, with a root mean square of 3.56. On their own k-mesh, these sums have 0.74 states per eV and atom at the Fermi level.", "The resistivity times λ is 13.9 × 10⁻¹⁶ Ω m² along b, 19.7 along a and 35.3 along c, with a harmonic mean of 19.9.", "The remaining notes are on the crystal's structure and ground state.", "Another structure of this formula, one from OQMD in space group Pm, lies 5 meV per atom below the crystal."]}, "run_times": {"this_property": ["r²SCAN single point with band energies (8 atoms, 168 k-points, bands at 63 k-points): 25 s on 4 vCPUs (AMD EPYC).", "r²SCAN single point with band energies, 6 runs (8 atoms, 168 k-points): from 13 s (bands at 140 k-points) to 40 s (bands at 880 k-points) on 16 vCPUs (AMD EPYC), summing to 2.8 min.", "BoltzTraP2, band interpolation and Boltzmann transport, 4 runs (8 atoms, 6 bands): from 3 s (63 irreducible k-points) to 8 s (880 irreducible k-points) on 4 vCPUs (AMD EPYC), summing to 19 s.", "Together these used 47 vCPU-minutes."]}}